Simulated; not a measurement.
{"formula": "La(HCO2)3", "space_group": "R3m", "property": "Raman spectrum", "method": {"name": "harmonic modes at Γ, from force constants, Born charges and Raman tensors by perturbation theory in r²SCAN, with Placzek's formula for a powder's areas at 532 nm and 300 K, off resonance", "program": "The DFT code, with our own scripts for the modes, their symmetries and their areas", "known_error": "In our tests on 40 insulators, half of 110 measured Raman lines were met within 1.4%, and nine in ten within 7%; the line of largest area was the one that is measured strongest in 8 of 10 crystals (whose spectra we took from memory), and no efficiency was set against a measured one."}, "notes": ["Strongest means of largest area. Widths aren't calculated, and a narrow line may stand taller.", "Only a few kinds of bond are examined in naming a mode's motion, so it may also stretch others.", "Polar modes are given at their transverse frequencies, with only the Raman area that is scattered within about 15 cm⁻¹ of those. Their longitudinal and oblique waves scatter at other frequencies, and are left out of the lines, the total and the shares.", "Stability away from Γ wasn't calculated.", "The remaining notes are on the crystal's structure and ground state.", "The gap in r²SCAN is typically 20 to 30% too narrow, by our tests."], "caution": "Some of these results are doubtful; see the notes after them.", "values": {"lines_allowed_by_symmetry": 20, "strongest_line_cm-1": 3021, "strongest_line_percent_of_area": 22, "strongest_line_efficiency_1e-9_per_cm_per_sr": 90, "total_efficiency_1e-9_per_cm_per_sr": 420, "lines": [{"frequency_cm-1": 115, "symmetry": "E", "area_percent_of_strongest": 12, "kinetic_energy_and_motion": "O 62%, C 21%; shifts HCO₂ groups"}, {"frequency_cm-1": 152, "symmetry": "E", "area_percent_of_strongest": 79, "kinetic_energy_and_motion": "O 44%, C 33%, H 19%; turns HCO₂ groups"}, {"frequency_cm-1": 159, "symmetry": "A1", "area_percent_of_strongest": 5, "kinetic_energy_and_motion": "La 45%, O 39%"}, {"frequency_cm-1": 172, "symmetry": "E", "area_percent_of_strongest": 22, "kinetic_energy_and_motion": "O 66%, C 21%"}, {"frequency_cm-1": 216, "symmetry": "E", "area_percent_of_strongest": 28, "kinetic_energy_and_motion": "O 53%, La 24%; stretches La–O"}, {"frequency_cm-1": 236, "symmetry": "A1", "area_percent_of_strongest": 23, "kinetic_energy_and_motion": "O 86%; shifts HCO₂ groups"}, {"frequency_cm-1": 238, "symmetry": "E", "area_percent_of_strongest": 62, "kinetic_energy_and_motion": "O 83%; turns HCO₂ groups"}, {"frequency_cm-1": 262, "symmetry": "A1", "area_percent_of_strongest": 3, "kinetic_energy_and_motion": "O 73%, C 18%; turns HCO₂ groups"}, {"frequency_cm-1": 262, "symmetry": "E", "area_percent_of_strongest": 8, "kinetic_energy_and_motion": "O 86%; turns HCO₂ groups"}, {"frequency_cm-1": 778, "symmetry": "E", "area_percent_of_strongest": 3, "kinetic_energy_and_motion": "O 75%, C 23%; bends HCO₂ groups"}, {"frequency_cm-1": 778, "symmetry": "A1", "area_percent_of_strongest": 2, "kinetic_energy_and_motion": "O 73%, C 25%; bends HCO₂ groups"}, {"frequency_cm-1": 1097, "symmetry": "E", "area_percent_of_strongest": 2, "kinetic_energy_and_motion": "H 59%, C 36%; bends HCO₂ groups"}, {"frequency_cm-1": 1377, "symmetry": "E", "area_percent_of_strongest": 28, "kinetic_energy_and_motion": "O 55%, C 41%; stretches C–O symmetrically"}, {"frequency_cm-1": 1381, "symmetry": "A1", "area_percent_of_strongest": 40, "kinetic_energy_and_motion": "O 56%, C 38%; stretches C–O symmetrically"}, {"frequency_cm-1": 1424, "symmetry": "A1", "area_percent_of_strongest": 14, "kinetic_energy_and_motion": "H 69%, O 21%; bends HCO₂ groups"}, {"frequency_cm-1": 1443, "symmetry": "E", "area_percent_of_strongest": 5, "kinetic_energy_and_motion": "H 81%, O 15%; bends HCO₂ groups"}, {"frequency_cm-1": 1592, "symmetry": "E", "area_percent_of_strongest": 4, "kinetic_energy_and_motion": "C 67%, O 21%; stretches C–O antisymmetrically"}, {"frequency_cm-1": 1593, "symmetry": "A1", "area_percent_of_strongest": 11, "kinetic_energy_and_motion": "C 61%, H 23%, O 16%; stretches C–O antisymmetrically"}, {"frequency_cm-1": 3021, "symmetry": "A1", "area_percent_of_strongest": 100, "kinetic_energy_and_motion": "H 92%; stretches C–H"}, {"frequency_cm-1": 3022, "symmetry": "E", "area_percent_of_strongest": 11, "kinetic_energy_and_motion": "H 92%; stretches C–H"}], "optical_modes_by_where_symmetry_allows_them": {"Raman and infrared": "8A1 + 12E", "neither Raman nor infrared": "4A2"}, "mean_electronic_permittivity": 2.91}, "structure": {"cell": {"a": 10.729, "c": 4.171}, "sites": [["La", "3a", 0, 0, 0], ["H", "9b", 0.1616, 0.8384, 0.4569], ["C", "9b", 0.1805, 0.8195, 0.2071], ["O", "9b", 0.135, 0.865, 0.9861], ["O", "9b", 0.248, 0.752, 0.1638]], "relaxed_in": "r²SCAN", "starting_structure": "a calculated one from the Materials Project"}, "ground_state": {"method": "r²SCAN", "program": "dft", "energy_above_hull_meV_per_atom": 123, "magnetic_order": "none"}, "notes_on_the_results": {"notes": ["The line at 152 cm⁻¹ is 79% as strong as the strongest, so the calculation's error could make them change places.", "In the vibration at 3021 cm⁻¹, with the largest move of an atom taken as 0.1 Å, the first-order changes of length include +0.11 Å for C–H (1.10 Å long).", "For the three strongest lines, the sites with at least 15% of the kinetic energy are: H (92%) in the A1 line at 3021 cm⁻¹; O1 (42%), C (33%) and H (19%) in the E line at 152 cm⁻¹; O2 (72%) in the E line at 238 cm⁻¹. An element's sites are numbered in the structure's order."]}, "run_times": {"this_property": ["r²SCAN DFPT Γ-point phonons, permittivity and Born charges with their ground state (13 atoms, 112 k-points, further k-points of its own for the field's response): 29 s on 16 vCPUs (Intel Xeon).", "r²SCAN DFPT Raman tensors and χ⁽²⁾ with their ground state (13 atoms, 4×4×4 k-mesh, 5×5×5 k-mesh for the density and further k-points of its own for the field's response): 29 s on 16 vCPUs (Intel Xeon).", "Together these used 15 vCPU-minutes."]}}